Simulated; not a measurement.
{"formula": "V6O7F5", "space_group": "P1", "property": "magnetic ground state among collinear orders", "method": {"name": "r²SCAN+U (U = 1 eV on V)", "program": "dft", "known_error": "On oxides and halides with a U in our tests, it told rightly whether a magnet has a net moment or is an antiferromagnet in 158 of 184, missed measured ordered moments by 0.3 μB on average, and gave an order to 10 of 11 that really have none. Its competing phases and elements may have used any of our builds. Put on one zero, their energies agreed within 0.13 meV per atom in nine of ten, but about one magnetic run in fifty ended in another state."}, "notes": ["The moments are spins alone, and a site's is that within a sphere whose radius is about 0.4 of its atom's shortest bond.", "A label such as V1 counts that element's sites, in the structure's order.", "In our tests on oxides, the gap in r²SCAN with a U missed measured ones by 0.5 eV on average, and was about as often too wide as too narrow."], "caution": "Some of these results are doubtful; see the notes after them.", "values": {"magnetic_order": "ferromagnetic", "kind_of_order_is_decided_in_this_method": true, "net_moment_μB_per_formula_unit": 11.0, "magnetisation_T": 0.66, "site_moments_μB": {"V1": 1.09, "V2": 1.45, "V3": 1.49, "V4": 1.55, "V5": 1.52, "V6": 1.45, "O1": -0.08, "O2": -0.07, "O3": -0.08, "O4": -0.08, "O5": -0.08, "O6": -0.08, "O7": -0.08, "F3": 0.03, "F5": 0.04}, "list_of_orders": [{"order": "parallel spins", "energy_meV_per_magnetic_atom": 0}, {"order": "spins opposed in none of the V2–V3 pairs at 2.85 Å, none of the V5–V6 pairs at 3.01 Å, all of the V4–V5 pairs at 3.05 Å, none of the V3–V6 pairs at 3.41 Å, none of the V3–V4 pairs at 3.56 Å and none of the V1–V5 pairs at 3.57 Å", "energy_meV_per_magnetic_atom": 11.7}, {"order": "spins opposed in none of the V2–V3 pairs at 2.85 Å, all of the V5–V6 pairs at 3.01 Å, all of the V4–V5 pairs at 3.05 Å, none of the V3–V6 pairs at 3.41 Å, none of the V3–V4 pairs at 3.56 Å and all of the V1–V5 pairs at 3.57 Å", "energy_meV_per_magnetic_atom": 13.0}, {"order": "spins opposed in all of the V2–V3 pairs at 2.85 Å, none of the V5–V6 pairs at 3.01 Å, none of the V4–V5 pairs at 3.05 Å, all of the V3–V6 pairs at 3.41 Å, all of the V3–V4 pairs at 3.56 Å and none of the V1–V5 pairs at 3.57 Å", "energy_meV_per_magnetic_atom": 37}]}, "structure": {"cell": {"a": 4.582, "b": 5.511, "c": 7.658, "alpha": 86.21, "beta": 89.74, "gamma": 89.89}, "sites": [["V", "1a", 0, 0, 0], ["V", "1a", 0.0015, 0.3113, 0.6355], ["V", "1a", 0.0153, 0.6463, 0.3348], ["V", "1a", 0.5121, 0.1497, 0.3182], ["V", "1a", 0.5413, 0.4665, 0.9768], ["V", "1a", 0.5705, 0.8226, 0.6617], ["O", "1a", 0.2262, 0.3584, 0.4113], ["O", "1a", 0.3236, 0.1808, 0.0767], ["O", "1a", 0.7217, 0.1139, 0.5456], ["O", "1a", 0.7361, 0.7808, 0.8938], ["O", "1a", 0.8171, 0.6191, 0.5505], ["O", "1a", 0.8323, 0.9431, 0.2186], ["O", "1a", 0.8343, 0.2766, 0.8796], ["F", "1a", 0.2236, 0.0108, 0.7511], ["F", "1a", 0.2327, 0.682, 0.0945], ["F", "1a", 0.3205, 0.8529, 0.4347], ["F", "1a", 0.3249, 0.5174, 0.749], ["F", "1a", 0.7284, 0.443, 0.2138]], "relaxed_in": "r²SCAN+U (U = 1 eV on V)", "starting_structure": "a calculated one from the Materials Project"}, "ground_state": {"method": "r²SCAN+U", "program": "dft", "energy_above_hull_meV_per_atom": 30}, "notes_on_the_results": {"notes": ["By their coarse meshes of k-points, the list's energies can be several meV off.", "This is the lowest state found from 46 collinear starts. The list's distances and energies, per V, are from rougher runs with fewer k-points, on the structure relaxed from parallel spins. With the two compared states relaxed and with the full k-points, the best other state (spins opposed in none of the V2–V3 pairs at 2.85 Å, all of V5–V6 at 3.01 Å, all of V4–V5 at 3.05 Å, none of V3–V6 at 3.41 Å, none of V3–V4 at 3.56 Å and all of V1–V5 at 3.57 Å) lies 10.2 meV per V higher. The list leaves out further states, from +17.3 up.", "The electrons with a U may settle in several states, and this is the lowest that a search found in this cell."]}}